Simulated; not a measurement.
{"formula": "TiMo3N4", "space_group": "Pm-3m", "property": "barrier to an atom's migration", "of": {"atom": "N", "mechanism": "interstitial", "path": "the easiest"}, "method": {"name": "a search for hops in the learned potential PET-OMat, which gave no path to be calculated in r²SCAN", "program": "UPET 0.3.1 and ASE 3.30", "known_error": "For self-interstitials in our tests, plain r²SCAN was within 0.06 eV of the measured barrier in four pure metals, and 0.8 eV above it in platinum."}, "notes": ["Within one search, any second potential only recalculates the energies, with no atom moved, and its figures aren't given here."], "caution": "Some of these results are doubtful; see the notes after them.", "structure": {"cell": {"a": 4.32}, "sites": [["Ti", "1a", 0, 0, 0], ["Mo", "3c", 0, 0.5, 0.5], ["N", "1b", 0.5, 0.5, 0.5], ["N", "3d", 0.5, 0, 0]], "relaxed_in": "r²SCAN", "starting_structure": "an ordered model of a disordered alloy, made by putting other elements into a structure from the Materials Project or the Crystallography Open Database and relaxing it with the learned potential PET-OMat"}, "values": {"barrier_eV": null}, "ground_state": {"method": "r²SCAN", "program": "dft", "energy_above_hull_meV_per_atom": 311, "magnetic_order": "ferrimagnetic"}, "notes_on_the_results": {"notes": ["No barrier is given, since the perfect crystal is unstable in the learned potential PET-OMat: relaxed from small random shifts, its atoms end up to 0.3 Å from their sites, and its energy falls by 156 meV per atom, which is too far for the search to follow hops between those sites. That rests on structures that the potential relaxed and DFT didn't.", "The remaining notes are on the crystal's structure and ground state.", "Only some starts reach its moments, and DFT often gives such a metal moments that the real one lacks, so this one's may not be real."]}, "run_times": {"this_property": ["The learned potential PET-OMat, relaxations and nudged elastic bands for an interstitial's hops, unfinished (65 atoms): 16 s on 16 vCPUs (AMD EPYC)."]}}